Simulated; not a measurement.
{"formula": "Ag2CrO4", "space_group": "I-42m", "property": "effective masses", "method": {"name": "r²SCAN without spin–orbit coupling or phonons, as the bare bands' conductivity masses, averaged over each edge's carriers at 300 K", "program": "The DFT code and BoltzTraP2 26.3.1"}, "notes": ["A carrier's mass is the harmonic mean over directions.", "The distance to the next band is the least at one k-point, among the states within 0.1 eV of the edge.", "Coordinates of k are in the reciprocal axes of the conventional cell.", "The remaining notes are on the crystal's structure and ground state.", "The gap in r²SCAN is typically 20 to 30% too narrow, by our tests."], "caution": "Some of these results are doubtful; see the notes after them.", "values": {"electron_mass_mₑ": 0.91, "electron_masses_by_direction_mₑ": {"in the ab plane": 1.2, "along c": 0.61}, "electron_density_of_states_mass_mₑ": 0.9, "effective_density_of_conduction_states_at_300_K_per_cm3": 2.1e+19, "conduction_bottom_at": "zone-boundary point k = (0, 0, 1)", "distance_to_the_next_conduction_band_eV": 0.82, "hole_mass_mₑ": 2.5, "hole_masses_by_direction_mₑ": {"in the ab plane": 4.0, "along c": 1.4}, "hole_density_of_states_mass_mₑ": 5.3, "effective_density_of_valence_states_at_300_K_per_cm3": 3e+20, "valence_top_at": "zone-boundary point k = (0, 0, 1)", "distance_to_the_next_valence_band_eV": 0.13}, "structure": {"cell": {"a": 5.496, "c": 7.939}, "sites": [["Ag", "4d", 0, 0.5, 0.25], ["Cr", "2a", 0, 0, 0], ["O", "8i", 0.1751, 0.1751, 0.119]], "relaxed_in": "r²SCAN", "starting_structure": "a calculated one from the Alexandria database"}, "ground_state": {"method": "r²SCAN", "program": "dft", "energy_above_hull_meV_per_atom": 52, "magnetic_order": "none"}, "notes_on_the_results": {"notes": ["The gap of these bands, 1.18 eV, is well under HSE06's with spin–orbit coupling, 2.11, so their edges may be other states than the real ones, or have other shapes.", "The remaining notes are on the crystal's structure and ground state.", "The crystal lies 52 meV per atom above another structure of this formula, one built by analogy with a form of Ag₂MoO₄, in space group Fd-3m.", "Another structure of this formula, a measured one (COD 1509782) in space group Pnma, lies 50 meV per atom below the crystal."], "on_the_method": {"known_error": "These bands' gap is far from HSE06's, which our tests don't cover, and a light band's mass can then be off by a factor of two or more."}}, "run_times": {"this_property": ["r²SCAN single point with band energies, 4 runs (7 atoms, 75 k-points): from 6 s (bands at 16 k-points) to 25 s (bands at 257 k-points) on 4 vCPUs (AMD EPYC), summing to 57 s.", "r²SCAN single point with band energies, 2 runs (7 atoms, 75 k-points, bands at 320 k-points): 9 to 13 s each on 16 vCPUs (AMD EPYC).", "BoltzTraP2, band interpolation and Boltzmann transport (7 atoms, 4 bands, 526 irreducible k-points): 21 s on 4 vCPUs (AMD EPYC).", "Together these used 11 vCPU-minutes."]}}